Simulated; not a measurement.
{"material": "amorphous C₅₀H₅₀ at 1.605 g/cm³", "nominal_atomic_percent": {"C": 50.0, "H": 50.0}, "how_its_cells_were_made": "Learned potentials (NEPs) cooled 6 melts of about 152 atoms (starting temperature 4000 K) at 8.8 to 35 K/ps, at the stated density. Of several coolings of each, the amorphous one of lowest energy was annealed by the learned potential PET-MAD. The amorphous ones were 5 from NEP89. VASP, in r²SCAN+rVV10 without spin, then relaxed each glass's atoms at 0 K. Springs hindered gas molecules from forming while it was hot. The density is an input. So fast a quench leaves far more dangling bonds than a real film has, and the composition may really crystallise or unmix.", "remarks": ["Some of these results are doubtful; see the notes after them."], "cell": "Number 4 of 4. One cell's values scatter about the glass's.", "atoms_in_the_cell": {"C": 76, "H": 76}, "structure": {"method": "A learned potential's quench, last relaxed in r²SCAN+rVV10 by our DFT code.", "cubic_cell_side_angstrom": 10.078, "positions_angstrom": {"C": [[7.75, 2.65, 1.03], [2.75, 2.22, 2.31], [5.59, 9.48, 8.37], [0.53, 6.5, 7.88], [6.43, 10.06, 7.28], [3.86, 2.2, 1.29], [7.1, 5.5, 9.86], [2.4, 5.38, 9.06], [6.39, 2.87, 1.66], [2.4, 0.18, 8.51], [4.74, 5.31, 9.3], [8.83, 0.25, 3.16], [6.38, 3.75, 8.09], [2.7, 2.76, 3.7], [6.05, 0.06, 9.63], [8.89, 3.61, 1.35], [7.51, 9.99, 9.91], [7.84, 3.22, 7.84], [0.16, 0.55, 2.74], [8.24, 8.7, 9.53], [7.05, 4.5, 4.44], [3.64, 4.68, 4.78], [1.66, 7.76, 3.34], [9.99, 5.32, 3.71], [5.1, 8.29, 1.63], [1.06, 0.81, 3.73], [9.7, 9.66, 5.31], [3.73, 3.34, 4.55], [1.51, 6.85, 2.39], [8.6, 7.83, 0.64], [5.24, 0.94, 0.25], [8.51, 5.46, 7.36], [4.22, 6.41, 0.19], [1.03, 5.24, 8.4], [8.84, 6.03, 3.47], [2.71, 1.2, 9.3], [0.76, 8.89, 7.35], [0.97, 5.47, 2.66], [8.94, 7.68, 6.49], [4.93, 6.91, 1.45], [3.56, 4.99, 8.5], [6.01, 4.83, 9.12], [1.22, 7.74, 7.98], [5.35, 1.89, 1.28], [4.14, 6.64, 6.27], [5.53, 6.11, 2.4], [4.81, 2.46, 5.09], [3.6, 4.39, 7.16], [7.52, 5.72, 3.77], [5.94, 8.84, 2.61], [2.73, 5.97, 0.36], [1.31, 0.17, 7.55], [8.95, 4.25, 7.81], [0.44, 1.44, 7.46], [8.16, 1.5, 3.74], [0.24, 4.05, 8.2], [2.04, 2.51, 9.14], [6.53, 6.63, 3.26], [9.77, 8.78, 6.43], [6.74, 8.03, 3.4], [7.75, 8.43, 4.41], [1.31, 1.09, 6.27], [0.48, 0.54, 1.3], [8.75, 9.35, 4.28], [3.7, 1.02, 0.32], [4.14, 7.75, 5.29], [1.86, 7.08, 0.95], [0.05, 4.31, 4.78], [4.62, 1.25, 6.02], [6.0, 0.75, 6.29], [3.98, 5.32, 6.04], [2.45, 1.28, 3.44], [0.64, 0.52, 5.1], [9.35, 6.56, 7.24], [0.66, 2.57, 8.51], [7.66, 7.71, 5.73]], "H": [[3.28, 8.39, 5.51], [8.08, 2.4, 8.51], [6.98, 4.66, 5.52], [8.25, 9.96, 2.32], [4.08, 7.42, 4.26], [9.32, 4.38, 5.5], [4.52, 8.95, 1.01], [9.29, 8.33, 1.32], [3.36, 0.17, 0.9], [6.75, 1.1, 5.6], [1.33, 7.58, 4.36], [10.03, 2.26, 9.29], [2.74, 5.12, 1.06], [7.79, 2.74, 6.86], [0.06, 3.28, 4.41], [3.27, 0.61, 3.72], [9.16, 8.96, 9.0], [7.25, 6.72, 5.6], [1.85, 2.52, 1.79], [9.07, 6.9, 0.33], [6.44, 3.0, 2.73], [0.39, 1.53, 0.84], [8.97, 6.85, 2.78], [9.49, 3.82, 0.46], [7.08, 1.37, 3.72], [0.92, 7.12, 0.4], [2.59, 4.06, 6.9], [4.2, 3.48, 7.14], [7.69, 3.64, 4.29], [9.48, 1.22, 7.26], [2.12, 8.72, 3.12], [0.99, 4.45, 5.33], [6.03, 4.11, 7.13], [2.2, 1.68, 6.11], [4.12, 1.51, 6.95], [5.3, 2.05, 4.19], [5.97, 9.92, 2.7], [6.9, 8.23, 6.34], [8.1, 1.65, 1.26], [8.06, 5.03, 9.73], [1.76, 3.25, 3.86], [5.03, 8.39, 5.4], [2.92, 9.33, 8.65], [1.8, 4.8, 2.85], [7.18, 6.51, 9.49], [4.15, 7.31, 9.64], [3.77, 3.16, 0.74], [9.58, 3.2, 2.09], [9.89, 9.97, 0.74], [7.66, 8.12, 8.81], [7.71, 7.58, 1.22], [8.48, 1.66, 4.76], [4.0, 0.47, 5.56], [7.47, 5.58, 7.11], [5.39, 5.04, 2.38], [0.55, 5.12, 1.71], [4.17, 6.94, 7.31], [2.11, 7.76, 8.59], [8.53, 4.55, 1.74], [8.05, 0.74, 9.44], [5.73, 8.39, 8.4], [6.01, 3.82, 1.27], [8.42, 2.38, 3.18], [7.63, 0.06, 0.9], [5.79, 2.85, 8.29], [7.57, 2.65, 10.04], [2.34, 8.05, 0.83], [1.49, 0.19, 1.12], [3.01, 5.27, 4.12], [5.56, 3.07, 5.57], [6.04, 4.29, 4.12], [1.99, 3.06, 0.0], [4.55, 9.68, 8.16], [2.72, 3.09, 8.53], [6.91, 5.58, 0.85], [7.5, 9.88, 7.34]]}}, "density": {"method": "It's an input.", "g_per_cm3": 1.6}, "pressure": {"method": "The static pressure at that density, in r²SCAN+rVV10 by our DFT code.", "known_error": "It was within 1.5 GPa of VASP's in 19 films. It depends on the quench, and isn't a prediction of a deposited film's stress.", "gpa": 4.2}, "thermal_conductivity": {"method": "Calculated by the harmonic theory of Allen and Feldman, in r²SCAN+rVV10 without spin, by our plane-wave PAW DFT code. That relaxed the cell's atoms again at its volume, to 0.003 eV/Å, and found its force constants by perturbation theory, at 500 eV and the k-point (¼, ¼, ¼). They were interpolated to 4×4×4 wavevectors. The long-ranged forces of the Born charges are left out in this cell, where the filled and empty levels at that k-point, which may be a defect's, lie within 0.5 eV, and the levels there are smeared by 0.05 eV. A mode's diffusivity sums its couplings to the others by the heat flux, and we gave that sum's delta function a Gaussian's standard deviation of 2.4 meV, which is four spacings of the lower half of the modes. The modes have Bose–Einstein statistics, and the structure is frozen at every temperature. Anharmonicity, the long free paths of sound waves, any electrons' heat and a film's interfaces are left out.", "known_error": "It failed its check, and can read far too low. For 17 films of silicon nitride, silicon and carbon at room temperature, it gave a median 0.7 of the measured value, and 0.4 to 1.0 for eight in ten. It told them apart no better than one constant does. Hydrogenated silicon came out at a third of the measured value, and a bulk diamond-like carbon at under a tenth. Three carbon films read 0.8 to 1.5 at room temperature, and 0.4 to 0.9 at 100 K.", "at_300_k_w_per_m_k": 0.849, "along_x_y_and_z_at_300_k_w_per_m_k": [0.886, 0.799, 0.861], "by_temperature_w_per_m_k": {"100 K": 0.37, "150 K": 0.538, "200 K": 0.666, "250 K": 0.767, "300 K": 0.849, "400 K": 0.973, "500 K": 1.06, "600 K": 1.12}}, "notes_on_the_results": {"remarks": ["1 of the 6 melts ended with crystallites or stacked layers, and is left out.", "At this density 1 of the 6 melts ended with a large hole, or with no network that runs through the cell in all three directions, and is left out."]}, "run_times": ["r²SCAN+rVV10 relaxation, perturbation theory and Allen–Feldman sums in our DFT code (152 atoms): 735 s on 16 vCPUs (AMD EPYC)."]}